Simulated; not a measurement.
{"formula": "Ca2Ag2Ga", "space_group": "Immm", "property": "optical response and colour of a metal", "method": {"name": "r²SCAN", "program": "dft", "known_error": "In our tests on 21 metals, its reflectance near 633 nm missed the measured one by 4 percentage points in the median, but by 19 to 28 in copper, TiN and AuAl₂, and in an earlier test by 38 in VN."}, "notes": ["The spectrum is that of independent particles, without local fields or spin–orbit coupling. The free electrons' damping isn't calculated, but taken as 0.1 eV. The transitions between bands are smeared by 0.1 eV, and their lifetimes, which would smooth peaks and dips, are left out.", "A reflectance is a flat surface's at normal incidence, and the colour is that of its mirror reflection in daylight. They and ε are means over polarisations. The film is free-standing and has that mean ε, and the sunlight is AM1.5G. The sphere is far smaller than the wavelength, and a value for a range is a mean over photon energy.", "r²SCAN puts the filled d bands of Ag too high, so any transitions from them begin too low, in a true metal by some tenths of an eV.", "The lowest plasmon is taken as the first energy at which ε₁ rises through zero with an ε₂ under 2, or under 5 if that zero is sharp. The strongest peak of energy loss can lie far higher."], "structure": {"cell": {"a": 4.484, "b": 5.788, "c": 9.083}, "sites": [["Ca", "4i", 0, 0, 0.3029], ["Ag", "4g", 0, 0.2585, 0], ["Ga", "2b", 0, 0.5, 0.5]], "relaxed_in": "r²SCAN", "starting_structure": "a guess, made by putting other elements into another crystal's structure, and relaxing or resizing it with learned potentials"}, "values": {"unscreened_plasma_energy_of_free_electrons_eV": 4.47, "least_unscreened_plasma_energy_over_polarisations_eV": 2.9, "polarisation_of_plasmon_and_onset": "along a", "lowest_plasmon_eV": 3.18, "interband_onset_eV": null, "width_of_clear_window_above_plasmon_eV": 0.0, "reflectance_percent": {"450 nm": 61, "550 nm": 71, "633 nm": 71, "650 nm": 71}, "permittivity_at_633_nm": {"ε1": -12, "ε2": 11}, "interband_ε2": {"0.5 eV": 34, "0.75 eV": 72, "1 eV": 46, "1.25 eV": 25, "1.5 eV": 24, "2 eV": 9.8, "3 eV": 3.6, "5 eV": 4.1}, "plasmonic_quality_−ε1/ε2_at_633_nm": 1.2, "colour_CIELAB": {"L*": 87, "a*": -2, "b*": 6, "C*": 7}, "sunlight_absorbed_by_an_opaque_piece_percent": 30, "daylight_through_a_10_nm_film_percent": 40, "width_of_hyperbolic_range_eV": 0.0, "absorption_of_a_small_sphere_in_water_um2_per_um3": {"400 to 700 nm": 36, "700 to 1350 nm": 4.6}, "mean_interband_ε2_from_800_to_2500_nm": 42}, "ground_state": {"method": "r²SCAN", "program": "dft", "energy_above_hull_meV_per_atom": 24, "magnetic_order": "none"}, "notes_on_the_results": {"notes": ["The free electrons' plasma energy is 4.47 eV (5.9 along a, 4.1 along b and 2.9 along c). The plasmon is given for light polarised along a, where the crystal conducts best. With the transitions between bands, the lowest plasmon lies at 3.18 eV, where that polarisation's ε₁ rises through zero and ε₂, with the free electrons' part, is 2.7. With such a loss a zero counts only if its width is under a fifth of its energy, and this one's width is 0.43 eV. By axis, the lowest plasmons are: 3.18 eV along a, 3.98 eV (a zero at 0.52 eV is too damped) along b and none under 8 eV (a zero at 0.34 eV is too damped) along c.", "Up to 8 eV, the mean ε₂ of the transitions between bands has local peaks of 72 at 0.8 eV and 4.9 at 4.6 eV. For light polarised along a, the ε₂ of the transitions between bands is already over 1 at 0.3 eV, the lowest energy that is looked at, so no onset is given. It is over 1 at the plasmon, so no clear window, in which it would stay under 1, opens there.", "At 633 nm, by axis, ε is −15 + 6.2i along a, −19 + 13i along b and −2.9 + 12i along c. Depending on the polarisation, it reflects 83% along a, 79% along b and 51% along c, a contrast of 32 points.", "Between 0.5 and 5 eV, a small sphere of it in water absorbs with its most prominent peak at 2.96 eV, where its cross-section for each volume is 83 μm² per μm³ and ε is −3.1 + 2.1i for the polarisation that absorbs most. The sphere's plasmon needs ε₁ near −3.5 and a small ε₂.", "From 3.54 eV to 4.66 eV, ε₁ is negative for one polarisation and positive for another, and that is the widest of several such stretches. But to count as hyperbolic it has to be larger in size than ε₂ in both, and no such range is 0.05 eV wide. Within that stretch it comes nearest at 4.36 eV, where ε is −1.4 + 5.5i along a, 1.2 + 4.4i along b and 0.20 + 4.6i along c."]}, "run_times": {"this_property": ["r²SCAN single point with independent-particle optics (5 atoms, 576 k-points, 288-point k-mesh for the optics, 80 bands, k·p interpolation between the k-points): 46 s on 4 vCPUs (AMD EPYC)."]}}